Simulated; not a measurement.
{"formula": "CsAgMnCl4", "space_group": "P2_1/m", "property": "Bader charges", "method": {"name": "r²SCAN+U+rVV10 (U = 1.7 eV on Mn), with Bader's analysis of the density", "program": "our DFT code", "known_error": "In our tests on over 100 crystals, our DFT code's and VASP's mean charges of an element differed by 0.01 e in the median, and by about 0.3 e at most, in perchlorates, where our DFT code's match a calculation with all the electrons."}, "notes": ["Sites are numbered by element in the order of the structure's list, and are given only where an element's atoms differ by 0.05 e or more.", "A Bader charge is not an oxidation state: in a salt it's usually smaller, and in an alloy it also counts how the atoms share the space.", "Our own script averages the atoms' charges, and gives any maximum of the density on a bond between two like atoms of a non-metal or metalloid to those atoms.", "The remaining notes are on the crystal's structure and ground state.", "In our tests on five chlorides and bromides, the gap in r²SCAN with a U was up to 1.5 eV too narrow.", "r²SCAN+U+rVV10 can choose the wrong magnetic order, or give one to a crystal that really has none."], "values": {"mean_charges_e": {"Cs": 0.88, "Ag": 0.6, "Mn": 1.39, "Cl": -0.72}, "charges_of_unlike_sites_e": {"Cl1": -0.7, "Cl2": -0.77, "Cl3": -0.69}, "mean_basin_volumes_Å3": {"Cs": 37.6, "Ag": 20.6, "Mn": 13.2, "Cl": 31.2}}, "structure": {"cell": {"a": 6.171, "b": 7.1, "c": 9.223, "beta": 103.97}, "sites": [["Cs", "2e", 0.2686, 0.25, 0.4209], ["Ag", "2e", 0.633, 0.25, 0.983], ["Mn", "2e", 0.1361, 0.25, 0.8171], ["Cl", "2e", 0.0602, 0.25, 0.0528], ["Cl", "2e", 0.8315, 0.25, 0.608], ["Cl", "4f", 0.3843, -0.0001, 0.7884]], "relaxed_in": "r²SCAN+U+rVV10 (U = 1.7 eV on Mn)", "starting_structure": "a calculated one from the Alexandria database"}, "ground_state": {"method": "r²SCAN+U+rVV10", "program": "our DFT code", "energy_above_hull_meV_per_atom": 78, "magnetic_order": "antiferromagnetic"}, "run_times": {"this_property": ["Our DFT code, r²SCAN+U+rVV10 single point with Bader charges (14 atoms, 96 k-points, spin-polarised): 29 s on 16 vCPUs (AMD EPYC)."]}}